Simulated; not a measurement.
{"formula": "Sr2Rh5Cu12", "space_group": "R-3m", "property": "relaxed structure and formation energy", "method": {"name": "r²SCAN", "program": "dft", "known_error": "On alloys and other crystals with few anions or none in our tests, it missed measured formation enthalpies by 0.05 eV per atom and volumes by 1.5% on average. Its competing phases and elements may have used any of our builds. Put on one zero, their energies agreed within 0.13 meV per atom in nine of ten, but about one magnetic run in fifty ended in another state."}, "notes": ["A learned potential took the relaxation's first steps, and DFT finished it. No distortion of lower symmetry was looked for, except any that an order of spins or orbitals brings, so the crystal may be unstable against one.", "The hull is built from a list of measured and predicted phases of these elements, in the same method. Most of those were relaxed by a learned potential and then loosely by DFT, which in a few left the potential's cell as it was.", "In our tests the cohesive energies of 22 transition metals missed by 0.4 eV per atom on average, and a compound carries its elements' errors in proportion.", "The states at the Fermi level are averaged over about 0.1 eV.", "A label such as Rh1 counts that element's sites, in the structure's order.", "The formation energy is relative to fcc Sr (ferromagnetic in r²SCAN, unlike the real metal; the moments lower that metal by about 8 meV per Sr atom), fcc Rh and fcc Cu.", "Our list of phases has no other structure of this formula, so none was compared."], "caution": "Some of these results are doubtful; see the notes after them.", "values": {"formation_energy_eV_per_atom": -0.067, "energy_above_hull_meV_per_atom": 26, "cohesive_energy_eV_per_atom": 4.15, "band_gap_eV": 0.0, "states_at_fermi_level_per_eV_per_atom": 0.48, "unenhanced_sommerfeld_coefficient_mJ_per_K2_per_mol_of_atoms": 1.12, "density_g_per_cm3": 8.57, "volume_Å3_per_atom": 14.82, "magnetic_order": "ferromagnetic", "kind_of_order_is_decided_in_this_method": false, "net_moment_μB_per_formula_unit": 0.84, "dimensions_of_bonding": 3, "is_polar": false, "nearest_neighbours_Å": {"Rh–Cu": 2.5, "Rh–Rh": 2.51, "Sr–Rh": 3.11}, "neighbours": {"Sr": "4 Rh (1 at 3.11 and 3 at 3.36 Å) and 15 Cu at 3.12 to 3.32 Å", "Rh1": "4 Rh (1 at 2.51 and 3 at 2.67 Å), 9 Cu (3 at 2.69 and 6 at 2.81 Å) and 1 Sr at 3.11 Å", "Rh2": "8 Cu (4 at 2.50 and 4 at 2.51 Å), 2 Rh at 2.67 Å and 2 Sr at 3.36 Å [icosahedron]", "Cu1": "4 Rh (2 at 2.50 and 2 at 2.81 Å), 6 Cu (2 at 2.52, 2 at 2.59 and 2 at 2.74 Å) and 2 Sr at 3.12 Å [distorted icosahedron]", "Cu2": "3 Rh (2 at 2.51 and 1 at 2.69 Å), 6 Cu (2 at 2.54, 2 at 2.59 and 2 at 2.74 Å) and 3 Sr (1 at 3.19, 1 at 3.28 and 1 at 3.32 Å) [distorted icosahedron]"}, "lowest_mixture_of_other_formulas": [{"formula": "SrRh2Cu3", "space_group": "P6/mmm", "share_of_atoms": 0.632, "formation_energy_eV_per_atom": -0.149, "structure_is_from": "our own calculations"}, {"formula": "Cu", "share_of_atoms": 0.316}, {"formula": "Rh", "share_of_atoms": 0.053}], "energy_above_that_mixture_meV_per_atom": 26}, "structure": {"cell": {"a": 8.722, "c": 12.819}, "sites": [["Sr", "6c", 0, 0, 0.3405], ["Rh", "6c", 0, 0, 0.0978], ["Rh", "9d", 0.5, 0, 0.5], ["Cu", "18f", 0.289, 0, 0], ["Cu", "18h", 0.1658, 0.8342, 0.1749]], "relaxed_in": "r²SCAN", "before_relaxation": {"source": "a calculated one from the Alexandria database", "space_group": "R-3m", "cell": {"a": 8.825, "c": 12.972}, "sites": [["Sr", "6c", 0, 0, 0.34], ["Rh", "6c", 0, 0, 0.098], ["Rh", "9d", 0.5, 0, 0.5], ["Cu", "18f", 0.2898, 0, 0], ["Cu", "18h", 0.1661, 0.8339, 0.1758]]}}, "notes_on_the_results": {"notes": ["The relaxed crystal is itself among the listed phases, one from Alexandria.", "The magnetic order is undecided, since the lowest states are too close to rank with confidence. DFT often gives a metal weak moments that the real one lacks, so this one's may not be real."]}, "run_times": {"relaxation_and_ground_state": ["The learned potential PET-MAD, first guess at the structure, which DFT may not use (19 atoms): 15 s on 4 vCPUs (AMD EPYC).", "r²SCAN single point, 3 runs (19 atoms): from 20 s (112 k-points, light settings) to 38 s (112 k-points, spin-polarised, light settings) on 4 vCPUs (Intel Xeon), summing to 83 s.", "r²SCAN single point, 8 runs (spin-polarised): from 12 s (19 atoms, 128 k-points, light settings) to 3.0 min (38 atoms, 200 k-points) on 16 vCPUs (Intel Xeon), summing to 12 min.", "r²SCAN relaxation (19 atoms, 175 k-points, spin-polarised, 5 steps): 33 s on 16 vCPUs (Intel Xeon).", "r²SCAN single point (19 atoms, 112 k-points, spin-polarised, light settings): 5.1 min on 4 vCPUs (Intel Xeon).", "r²SCAN single point (38 atoms, 56 k-points, spin-polarised, light settings): 3.8 min on 16 vCPUs (Intel Xeon).", "r²SCAN single point with band energies (19 atoms, 400 k-points, bands at 98 k-points, spin-polarised): 57 s on 16 vCPUs (Intel Xeon).", "Together these used 5.1 vCPU-hours."]}}